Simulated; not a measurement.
{"capacitor": "A film of polar (Pca2₁) Hf₀.₅Zr₀.₅O₂ (001), 10 cation planes thick, at the polar bulk's lattice, between O-ended IrO₂(100) electrodes", "model": "It's a periodic stack at 0 K, which starts as one domain with abrupt, coherent interfaces, though the search may move their outermost anions. One slab of the electrode joins the film's top to the next image's bottom, which shorts the capacitor. The cell's area is 79.2 Å², each plane has 6 of the film's cations, and the electrodes are strained onto it. The alloy is one ordered arrangement, with the same composition in every layer, so its gap can differ from a random alloy's. Unless a change is named, the film starts stoichiometric, with each face ending in half of a plane of O, one for each outermost cation. Polarisation is counted from the cubic fluorite's, with every O kept between its two planes of cations.", "method": "Plane-wave PAW DFT in VASP 6.6.1 at 520 eV, with 2 irreducible k-points, Gaussian smearing of 0.15 eV and no spin. For each face the learned potential PET-MAD proposed structures, from a basin-hopping search of the registry and the outermost atoms' places, at one orientation of the electrode. Where it found several low ones, they were ranked by three DFT steps each, in a film of 6 cation planes whose middle was held as in the bulk. The whole stack's atoms and its third cell vector were then relaxed in r²SCAN+rVV10, with PET-MAD proposing the steps. Every other method is a single point on that structure. A barrier is the distance from the Fermi level to the film's band edge, extrapolated to its outermost cations along the straight line of the electrostatic potential at its middle's atoms, whose slope is the field. In a polar (001) fluorite that line is fitted with a tail from each face, which falls to 31% a plane, so its field is the one that the middle would have without the faces' distortions. r²SCAN+rVV10's edges are those of a crystal that repeats the film's middle, on a Γ-centred mesh and without spin–orbit coupling. Each other method's edges are those, moved by its difference from r²SCAN+rVV10 in the bulk. r²SCAN+rVV10, PBEsol, LDA and RPBE, whose gaps are too small, are each self-consistent in the whole stack, as is TASK, whose gap is wider. The values with HSE06's edges keep r²SCAN+rVV10's potential and Fermi level in the stack. The polarisation is the Berry phase of the crystal that repeats the middle, and the displacement field adds the electrons' response to the film's field, by PBEsol's optical permittivity. A layer's offset is null where it lacks a fifth or more of the bulk's anions. A contact is a pair within 1.2 times the sum of its covalent radii, and isn't a bond where anions lie between two metals.", "known_errors": "These ideal interfaces miss our marks against measured ones, which are rough, oxidised and full of defects. Our 52 barriers with HSE06's edges are a mean of 0.6 eV (28%) off, counting three that we couldn't calculate as wholly wrong, and their changes between electrodes 0.47 eV (94%), with 71% of signs right. In GaN the Fermi level always came out too near the valence band, by up to 1.2 eV. In our own tests, HSE06 in the whole stack differed from its edges alone by a mean of 0.15 eV, and by up to 0.7 (25%). An electrode twice as thick moved two stacks' barriers by up to 0.07 eV (3%), and Quantum ESPRESSO matched VASP's PBEsol barriers to a mean of 0.01 eV (under 1%). The barriers' changes on switching also miss our mark. Eight are a mean of 0.7 eV (130%) from measured ones, which is worse than guessing no change. SrRuO₃'s screening length on BaTiO₃ is 2.1 and 3.4 times two measured ones. An electrode twice as thick moved two stacks' changes by 0.05 eV (14 and 10%). Faces of nearly the same energy can have very different barriers, and the search can miss a lower one. Between HfO₂, Hf₀.₅Zr₀.₅O₂ and ZrO₂ on one electrode, beyond the usual shift between those films, 30% of the barriers differed by over 0.25 eV (14% of their mean), and the worst by 2.5 eV, which can reverse the change on switching. So such a difference may come from the face that was found, and not from the film or electrode.", "numerical_checks": "The relaxation took 10 DFT points, and left a largest force of 0.013 eV/Å. With the faces' tails fitted, r²SCAN+rVV10's voltage across the film, as the top's barrier less the bottom's, is -2.06 V, where a plain line gives -1.99. A single point with spin ended with moments of up to 0.55 µB, on Ir, and an energy 0.134 eV a cell lower. A finer k-mesh moves PBEsol's barriers by up to 0.012 eV (0.3% of its gap), and the voltage across the film from -1.886 to -1.873 V (by 1%). Spin moves r²SCAN+rVV10's barriers by up to 0.040 eV (0.9% of its gap), and the voltage across the film from -2.060 to -2.025 V (by 2%).", "the_film's_bulk": {"lattice": "stress-free", "atoms_in_its_cell": 12, "that_cell's_r²SCAN+rVV10_edges_A": [5.245, 5.035, 5.057], "angles_deg": [90.0, 90.0, 90.0], "gaps_eV": {"r²SCAN+rVV10": 4.59, "PBEsol": 4.03, "LDA": 3.97, "RPBE": 4.14, "TASK": 5.33, "HSE06": 5.75}, "the_polar_phase's_r²SCAN+rVV10_polarisation_across_the_film_uC_per_cm2": 54.7, "its_PBEsol_optical_permittivity": 5.22}, "the_electrodes": {"crystal": "rutile IrO₂", "face": "O-ended IrO₂(100)", "r²SCAN+rVV10_bulk_a_b_c_A": [4.493, 4.493, 3.176], "principal_strains_to_fit_the_film_percent": [-2.9, -4.7], "atomic_planes": 15, "atoms_in_its_first_plane": {"O": 6}}, "on_switching": {"about": "The downward state is the upward one inverted. Each polarity has its own lowest interfaces, so these include any change in their bonding or registry, which a real electrode may not follow. The effective screening length is ε₀ times the barrier's change over the displacement field's, and is negative where that bonding outweighs the imperfect screening.", "either_electrode": {"electron_barrier_with_the_polarisation_pointing_away_less_towards_it_eV": {"r²SCAN+rVV10": 2.06, "PBEsol": 1.89, "LDA": 1.9, "RPBE": 1.9, "TASK": 2.21, "the_methods_agree_in_sign": "yes", "PBEsol_on_a_finer_k-mesh": 1.87, "r²SCAN+rVV10_with_spin": 2.02}, "r²SCAN+rVV10_effective_screening_length_A": 0.277}}, "polarised_upwards": {"outcome": "It stays polar, with 68% of the bulk's polarisation across its middle, though at a face it became distorted.", "between_the_outermost_cation_planes_A": 22.78, "barriers_at_the_bottom_and_top_eV": {"HSE06's edges on r²SCAN+rVV10's line-up": {"for_electrons": [4.1, 2.04], "for_holes": [1.64, 3.7]}, "r²SCAN+rVV10": {"for_electrons": [3.68, 1.62], "for_holes": [0.91, 2.97]}, "PBEsol": {"for_electrons": [3.15, 1.27], "for_holes": [0.86, 2.75]}, "LDA": {"for_electrons": [3.11, 1.21], "for_holes": [0.85, 2.75]}, "RPBE": {"for_electrons": [3.26, 1.36], "for_holes": [0.87, 2.77]}, "TASK": {"for_electrons": [4.27, 2.06], "for_holes": [1.05, 3.25]}, "PBEsol_on_a_finer_k-mesh": {"for_electrons": [3.14, 1.27], "for_holes": [0.87, 2.75]}, "r²SCAN+rVV10_with_spin": {"for_electrons": [3.64, 1.61], "for_holes": [0.95, 2.97]}}, "upward_field_in_the_film_MV_per_cm": {"r²SCAN+rVV10": -9.0, "PBEsol": -8.3, "LDA": -8.3, "RPBE": -8.3, "TASK": -9.7}, "r²SCAN+rVV10_in_the_middle": {"upward_polarisation_of_its_structure_at_no_field_uC_per_cm2": 37.1, "upward_displacement_field_uC_per_cm2": 32.9, "strain_across_the_film_percent": 0.4}, "r²SCAN+rVV10_cation_planes_from_the_bottom": {"height_A": [0.0, 2.48, 5.08, 7.61, 10.15, 12.69, 15.23, 17.77, 20.33, 22.78], "cations'_offset_above_their_layer's_anions_A": [null, 0.13, 0.2, 0.21, 0.21, 0.21, 0.21, 0.2, 0.19, null], "that_offset_in_the_bulk_A": [0.29, 0.29, 0.29, 0.29, 0.29, 0.29, 0.29, 0.29, 0.29, 0.29], "states_at_the_Fermi_level_per_eV_and_cation": [0.055, 0.0033, 0.00044, 2.7e-05, 2.3e-06, 1.2e-06, 1.3e-05, 0.00016, 0.0027, 0.047], "nearest_phase_of_each_pair_of_neighbouring_layers": ["distorted", "polar upwards, but distorted", "polar upwards", "polar upwards", "polar upwards", "polar upwards", "polar upwards", "polar upwards", "polar upwards, but distorted"], "cations'_mean_Bader_charge_e": [2.65, 2.67, 2.67, 2.67, 2.67, 2.67, 2.67, 2.67, 2.66, 2.63]}, "r²SCAN+rVV10_interfaces": {"bottom": {"outermost_cations_to_the_electrode's_first_plane_A": 1.73, "that_plane's_buckling_A": 0.39, "outermost_non-metals'_heights_beyond_those_cations_A": {"O": [1.07, 1.17, 1.18, 1.22, 1.25, 1.53]}, "contacts_from_the_film_to_the_electrode": [{"pair": "O–Ir", "per_nm2": 7.6, "shortest_and_mean_A": [1.86, 1.95]}, {"pair": "Zr–O", "per_nm2": 5.0, "shortest_and_mean_A": [2.14, 2.37]}, {"pair": "Hf–O", "per_nm2": 6.3, "shortest_and_mean_A": [2.15, 2.4]}, {"pair": "Zr–Ir", "per_nm2": 7.6, "shortest_and_mean_A": [2.89, 3.38]}, {"pair": "Hf–Ir", "per_nm2": 6.3, "shortest_and_mean_A": [3.06, 3.23]}], "the_film_is_reconstructed_here": "Its atoms under the outermost cations lie up to 0.9 Å from the bulk's sites.", "Bader_charge_of_the_electrode's_nearer_half_e_per_nm2": -0.64, "outermost_non-metals'_mean_Bader_charges_e": {"O": -1.08}, "search": "PET-MAD relaxed 192 structures, and DFT tried 4. In J/m² over the chosen one they had 0.00, 0.00, 0.02, 0.09 in r²SCAN+rVV10, roughly, and 0.00, 0.00, 0.01, 0.06 on PET-MAD."}, "top": {"outermost_cations_to_the_electrode's_first_plane_A": 1.53, "that_plane's_buckling_A": 0.51, "outermost_non-metals'_heights_beyond_those_cations_A": {"O": [0.79, 0.81, 0.88, 0.95, 1.04, 1.24]}, "contacts_from_the_film_to_the_electrode": [{"pair": "O–Ir", "per_nm2": 7.6, "shortest_and_mean_A": [1.9, 2.02]}, {"pair": "Hf–O", "per_nm2": 5.0, "shortest_and_mean_A": [2.03, 2.12]}, {"pair": "Zr–O", "per_nm2": 6.3, "shortest_and_mean_A": [2.05, 2.23]}, {"pair": "Hf–Ir", "per_nm2": 6.3, "shortest_and_mean_A": [2.68, 3.23]}, {"pair": "Zr–Ir", "per_nm2": 7.6, "shortest_and_mean_A": [2.94, 3.24]}], "the_film_is_reconstructed_here": "Its atoms under the outermost cations lie up to 0.8 Å from the bulk's sites.", "Bader_charge_of_the_electrode's_nearer_half_e_per_nm2": -2.22, "outermost_non-metals'_mean_Bader_charges_e": {"O": -1.14}, "search": "PET-MAD relaxed 192 structures, and DFT tried 4. In J/m² over the chosen one they had 0.00, 0.01, 0.07, 0.22 in r²SCAN+rVV10, roughly, and 0.00, 0.00, 0.04, 0.33 on PET-MAD."}}, "r²SCAN+rVV10_structure": {"formula": "O180Hf30Zr30Ir30", "cell_A": [[5.245, 0.0, 0.0], [0.005, 15.105, 0.0], [1.699, 3.635, 37.558]], "only_these_atoms_are_printed": "those from 0.7 Å inside the outermost cations' planes to 3.7 Å outside", "atoms_x_y_z_A": "O 0.96 12.49 -3.69; O 4.40 7.50 -3.66; O 0.87 4.96 -3.60; O 2.65 2.42 -3.56; O 4.51 15.00 -3.52; Ir 1.16 10.75 -2.82; Ir 2.80 8.26 -2.81; Ir 4.55 5.77 -2.73; Ir 1.06 3.21 -2.68; Ir 4.72 13.24 -2.66; Ir 2.92 0.68 -2.65; O 1.19 9.04 -1.87; O 2.91 6.52 -1.83; O 4.86 11.41 -1.80; O 4.68 4.02 -1.77; O 1.37 1.48 -1.65; O 2.27 11.49 -1.53; O 3.31 14.13 -1.48; O 0.25 6.48 -1.25; O 3.78 8.94 -1.22; O 3.95 1.47 -1.18; O 0.65 13.81 -1.17; O 1.87 4.04 -1.07; Hf 5.06 10.07 -0.07; Zr 2.35 12.76 -0.04; Hf 4.97 0.07 0.00; Zr 2.80 7.60 0.01; Hf 0.25 4.87 0.03; Zr 2.51 2.43 0.07; Hf 5.06 2.53 22.58; Zr 2.19 0.09 22.68; Hf 5.09 7.24 22.73; Zr 2.49 4.82 22.79; Zr 2.38 10.08 22.89; Hf 0.06 12.66 23.02; O 0.40 0.90 23.57; O 3.76 11.33 23.59; O 1.53 6.34 23.66; O 3.59 3.42 23.73; O 1.78 13.56 23.82; O 5.12 8.64 24.02; O 4.11 5.94 24.05; O 0.89 3.54 24.16; O 0.97 11.11 24.26; O 2.55 8.70 24.40; O 2.77 0.99 24.43; O 4.43 13.65 24.56; Ir 2.69 6.86 25.28; Ir 4.53 4.30 25.28; Ir 1.10 1.77 25.31; Ir 0.96 9.36 25.42; Ir 2.78 14.32 25.42; Ir 4.52 11.82 25.44; O 2.89 5.06 26.12; O 4.74 2.55 26.18; O 1.19 0.02 26.24; O 1.16 7.61 26.28; O 2.91 12.56 26.29; O 4.62 10.06 26.30"}}, "run_times": ["r²SCAN+rVV10 relaxation of the film's bulk crystal in VASP (12 atoms): 974 s on 32 vCPUs (AMD EPYC).", "r²SCAN+rVV10, PBEsol, LDA, RPBE, TASK band edges of the film's bulk crystal in VASP (12 atoms): 110 s on 32 vCPUs (AMD EPYC).", "HSE06 band edges of the film's bulk crystal in VASP (12 atoms): 2,856 s on 32 vCPUs (AMD EPYC).", "r²SCAN+rVV10 Berry phases and PBEsol optical permittivity of the film's bulk crystal in VASP (12 atoms): 1,084 s on 32 vCPUs (AMD EPYC).", "r²SCAN+rVV10 relaxation of an electrode's bulk crystal in VASP (6 atoms): 997 s on 16 vCPUs (AMD EPYC).", "search for an interface's structure with the learned potential PET-MAD, 2 runs (162 atoms): 953 to 1,200 s each on 32 vCPUs (AMD EPYC).", "first relaxation of a capacitor with the learned potential PET-MAD, 8 runs (198 to 270 atoms): 18 to 46 s each on 8 vCPUs (AMD EPYC).", "r²SCAN+rVV10 relaxation of a capacitor in VASP, with steps from PET-MAD, 8 runs (198 to 270 atoms): 1,785 to 10,949 s each on 32 vCPUs (AMD EPYC, Intel Xeon).", "r²SCAN+rVV10 single point of a capacitor in VASP, with Bader charges by critic2 (270 atoms): 2,904 s on 32 vCPUs (Intel Xeon).", "PBEsol, LDA, RPBE single points of a capacitor in VASP (270 atoms): 2,838 s on 32 vCPUs (Intel Xeon).", "PBEsol single point of a capacitor in VASP (270 atoms): 3,436 s on 32 vCPUs (Intel Xeon).", "r²SCAN+rVV10 single point of a capacitor with spin in VASP (270 atoms): 7,080 s on 32 vCPUs (Intel Xeon).", "TASK single point of a capacitor in VASP (270 atoms): 2,864 s on 32 vCPUs (Intel Xeon).", "r²SCAN+rVV10 band edges and Berry phase of a crystal that repeats the film's middle in VASP (12 atoms): 83 s on 32 vCPUs (AMD EPYC)."]}